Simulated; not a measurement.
{"formula": "Mn5AuS8", "space_group": "F-43m", "property": "plasma frequency and Fermi velocity", "method": {"name": "r²SCAN", "program": "The DFT code and BoltzTraP2 26.3.1", "known_error": "In our tests on 28 metals, its plasma frequencies missed the measured ones by 13% in the median and were mostly too high, most of all in the magnets Fe and FeSn, at 1.7 and 2.6 times the measured."}, "notes": ["BoltzTraP2 interpolated the bands from 195 irreducible k-points. The sums over the Fermi surface are at 300 K, without spin–orbit coupling. The plasma frequency is Drude's, unscreened. All electrons are taken to have one mean free path λ, which isn't calculated. Correlations that make electrons heavier are left out.", "These are the figures of the magnetic order that is given, and can change much with that order.", "The remaining notes are on the crystal's structure and ground state.", "Without a U, r²SCAN can turn an insulating sulfide or selenide with moments into a metal, as r²SCAN did GaV₄S₈ in our tests, though most such metals had no gap in HSE06 either.", "r²SCAN can give a metal moments that are too large, or that the real one lacks, and can choose the wrong order.", "r²SCAN's large moments on Mn made several metals' volumes over 5% too large in our tests."], "caution": "The crystal's structure or ground state is in some doubt; see the notes after the results.", "values": {"plasma_frequency_eV": 2.01, "rms_fermi_velocity_1e5_m_per_s": 2.47, "resistivity_times_mean_free_path_1e-16_ohm_m2": 34.5, "spin_polarisation_of_current_percent": 100}, "structure": {"cell": {"a": 10.16}, "sites": [["Mn", "4a", 0, 0, 0], ["Mn", "16e", 0.6257, 0.6257, 0.6257], ["Au", "4c", 0.25, 0.25, 0.25], ["S", "16e", 0.3875, 0.3875, 0.3875], ["S", "16e", 0.8656, 0.8656, 0.8656]], "relaxed_in": "r²SCAN", "starting_structure": "a calculated one from the Alexandria database"}, "ground_state": {"method": "r²SCAN", "program": "dft", "energy_above_hull_meV_per_atom": 34, "magnetic_order": "ferrimagnetic"}, "notes_on_the_results": {"notes": ["The mean plasma frequency is 2.01 eV for the majority spin and 0.01 eV for the minority spin, which add in squares. In these sums the two spins have 0.48 and 0.00 states per eV and atom. With one relaxation time, the current's spin polarisation is 100%, in favour of the majority spin.", "The remaining notes are on the crystal's structure and ground state.", "The Mn ions lie on a symmetry axis and, by a rough count from the net moment, may have their d level partly filled, and no run started from a Jahn–Teller distortion that alternates from ion to ion. So r²SCAN could have missed a gap that needs such a distortion, or an order of the orbitals or charges."]}, "run_times": {"this_property": ["r²SCAN single point with band energies, 7 runs (14 atoms, 7×7×7 k-mesh, spin-polarised): from 12 s (bands at 20 k-points) to 82 s (bands at 320 k-points) on 16 vCPUs, summing to 5.3 min.", "BoltzTraP2, band interpolation and Boltzmann transport, 4 runs (14 atoms, 11 bands): from 4 s (20 irreducible k-points) to 4 s (195 irreducible k-points) on 4 vCPUs (Intel Xeon), summing to 16 s.", "Together these used 86 vCPU-minutes."]}}